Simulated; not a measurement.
{"formula": "CoIr2Te6", "space_group": "C2/m", "property": "electric field gradients and quadrupole couplings", "method": {"name": "r²SCAN", "program": "dft", "known_error": "These runs use the DFT code's usual PAW data, as the ground state did."}, "notes": ["The gradients are for atoms at rest. Vzz is the tensor's principal value of largest size. A coupling is the size of eQVzz/h, for the isotope's tabulated quadrupole moment Q (Stone, IAEA, INDC(NDS)-0833, 2021). A site's number counts its element's sites in the structure's order.", "Spin–orbit coupling is left out, which can move the gradients at and beside Ir and Te. In our tests it moved some heavy elements' by next to nothing, and Bi's in Bi₂Se₃ by over half.", "The gradients are those of the magnetic state, whose order, uneven filling of the orbitals or slight distortion can give a site a gradient or an asymmetry that the structure's symmetry forbids. Where it makes a site's atoms differ, the largest is given. An NQR line leaves out the hyperfine field of that order, which would split it.", "The remaining notes are on the crystal's structure and ground state.", "r²SCAN can give a metal moments that are too large, or that the real one lacks, and can choose the wrong order."], "caution": "Some of these results are doubtful; see the notes after them.", "structure": {"cell": {"a": 19.839, "b": 3.99, "c": 5.371, "beta": 90.3}, "sites": [["Co", "2a", 0, 0, 0], ["Ir", "4i", 0.3416, 0, 0.5115], ["Te", "4i", 0.1173, 0, 0.2055], ["Te", "4i", 0.2177, 0, 0.738], ["Te", "4i", 0.4574, 0, 0.2779]], "relaxed_in": "r²SCAN", "starting_structure": "a calculated one, made by putting other elements into a structure from the Materials Project or the Crystallography Open Database and relaxing it with the learned potential PET-OMat"}, "values": {"sites": {"Co": {"Vzz_1e21_V_per_m2": 1.64, "asymmetry": 0.55, "isotope": "59Co", "quadrupole_coupling_size_MHz": 16.6, "highest_NQR_line_MHz": 3.45}, "Ir": {"Vzz_1e21_V_per_m2": 9.41, "asymmetry": 0.97, "Vzz_axis": "at 40° to its shortest bond (to Te)", "isotope": "191Ir", "quadrupole_coupling_size_MHz": 186, "highest_NQR_line_MHz": 106}, "Te1": {"Vzz_1e21_V_per_m2": 7.46, "asymmetry": 0.6}, "Te2": {"Vzz_1e21_V_per_m2": 22.6, "asymmetry": 0.21}, "Te3": {"Vzz_1e21_V_per_m2": 33.3, "asymmetry": 0.42}}}, "ground_state": {"method": "r²SCAN", "program": "dft", "energy_above_hull_meV_per_atom": 12, "magnetic_order": "ferromagnetic", "kind_of_order_is_decided_in_this_method": false}, "notes_on_the_results": {"notes": ["By Löwdin's projections in the DFT code, Ir's d orbitals hold 8.14 electrons, and dxy + dx²−y² − (dxz + dyz)/2 − dz² is −0.04, with z along the axis of Vzz. These counts move charge from anions to cations, so they compare only between sites with like neighbours, and to about 0.03 electron. A positive imbalance makes Vzz more positive, but uneven p orbitals, which aren't counted, often outweigh it.", "The gradient at Ir is less sure than the known error says.", "At Co, Te1, Te2 and Te3, a coarser mesh of k-points may change the gradient by up to a quarter, or by 0.04 × 10²¹ V/m² where it is small.", "Where the asymmetry is near 1, Vzz's sign and axis say little.", "The remaining notes are on the crystal's structure and ground state.", "The magnetic order is undecided, since the lowest states are too close to rank with confidence."]}, "run_times": {"this_property": ["r²SCAN single point with electric field gradients (9 atoms, 1,980 k-points, spin-polarised): 5.2 min on 16 vCPUs (Intel Xeon).", "r²SCAN single point with electric field gradients on a coarser k-mesh as a check (9 atoms, 960 k-points, spin-polarised): 2.8 min on 16 vCPUs (Intel Xeon).", "r²SCAN single point (9 atoms, 480 k-points, spin-polarised): 79 s on 16 vCPUs (AMD EPYC).", "Together these used 2.5 vCPU-hours."]}}